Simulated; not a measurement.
{"material": "amorphous Al₀.₇Y₀.₃O₁.₅ on monolayer WSe₂", "family": "amorphous insulators on monolayer channels", "design": {"channel": "WSe2", "host": "Al", "guest": "Y", "share": 0.3, "nitrogen": 0}, "what": "one periodic stack of amorphous Al₀.₇Y₀.₃O₁.₅ and monolayer WSe₂, with two interfaces", "formula": "Al38W12Y16H8O85Se24", "method": "A stack is periodic, with one perfect trigonal prismatic sheet of 12 formula units between the two faces of a film of the insulator. The film was melted and quenched alone by the learned potential PET-MAD, with every mass set to 25 u, and four hydrogens on each face, which extra anions balance (two H₂O in an oxide). Restraints kept it within 21 Å, the anions apart, and each hydrogen on an anion near its face. That potential, with D3's dispersion, laid the sheet on the film and set the stack's height. Then r²SCAN+rVV10 relaxed its atoms for up to about eight steps at Γ, and r²SCAN at one other k-point lined up the sheet and the film's middle by the potentials at their atoms. The insulator's edges are medians over 6 cells of the glass alone, which PET-MAD quenched and r²SCAN relaxed. They are from PBE0 with 1/ε∞ of exact exchange, in one snapshot of PET-MAD's zero-point and 300 K vibrations. The sheet is cut from the 2H crystal, as r²SCAN+rVV10 relaxes that. Its edges are the free sheet's in HSE06, each moved as spin–orbit coupling moves r²SCAN's. The code is our DFT code, but for the crystal, the spin–orbit shifts and the glass's ε∞, which are VASP's.", "check_against_measurements": {"summary": "This method failed its check, against 20 barriers for holes by photoemission on MoS₂ and WS₂ of one or more layers. A change of insulator was 1.31 eV off (root mean square), where 0.5 was allowed and predicting no change gives 1.28. The values were 1.0 eV off, and the worst, one each of TiO₂ and ZnO, 2.5 eV. Three changes of channel on silica were 0.95 eV off, against 0.57. Six conduction edges by internal photoemission were from 0.4 eV too low to 1.4 eV too high. These figures are from before hydrogen was tethered to the anions in the melt. The channel's gap, which the barrier for electrons subtracts, is unchecked, as are the density, the permittivity and the bonds.", "properties": {}}, "caveats": ["The barriers rest on the dipoles of the film's faces, which the potential and the assumed amount of hydrogen set, and the standard errors leave that out. The potential feels no long-range field, and nothing keeps a film unpolarised. So a stack's barriers are for the film's middle, between faces whose own can differ by 2 eV. An insulator that is grown on a sheet may meet it quite differently, and its screening of the sheet's gap isn't included.", "A stack has a gap if r²SCAN gives it over 0.3 eV at its one k-point. The others are averaged in, and the mean is unsound if they are the majority.", "By our own rule, a cell is partly crystallised if its cations' strongest Bragg peak is over half a perfect crystal's. Glassy ones have 0.15 to 0.4 of it, and some lie between.", "The hybrid's gaps of these glasses can miss those of real films by about 2 eV either way. Silica's is 9.9 eV against a measured 8.9 (Afanas'ev and Stesmans, 2000).", "The quick quench leaves defects in some films, such as molecules of water, or silicon with under four anions."], "this_stack": {"electron_barrier_ev": 2.01, "hole_barrier_ev": 2.806, "r2scan_gap_at_one_k_point_ev": 2.172}, "mean_of_all_stacks": {"electron_barrier_ev": 1.811, "hole_barrier_ev": 3.004, "percent_with_a_gap": 100.0}, "partly_crystallised": false, "strongest_bragg_peak_of_the_cations": 0.197, "closest_pair_across_without_hydrogen": {"atoms": "Se–O", "angstrom": 2.97}, "hydrogens_on_no_anion": 0, "oxygens_with_two_or_more_hydrogens": 0, "quench_ps": 13.8, "structure_from_learned_potential": {"lattice_angstrom": [[11.424, 0.0, 0.0], [-5.712, 9.894, 0.0], [0.0, 0.0, 25.106]], "sites_fractional": [["W", 0.1769, 0.6659, 0.0614], ["Se", 0.8422, 0.3312, 0.9953], ["Se", 0.8453, 0.3319, 0.1264], ["W", 0.3445, 0.9998, 0.0624], ["Se", 0.0107, 0.6659, 0.9951], ["Se", 0.0103, 0.6662, 0.1275], ["W", 0.1771, 0.1663, 0.0614], ["Se", 0.8433, 0.8328, 0.9949], ["Se", 0.842, 0.831, 0.1267], ["W", 0.3427, 0.4993, 0.0613], ["Se", 0.0106, 0.1653, 0.9946], ["Se", 0.0107, 0.1674, 0.1266], ["W", 0.5098, 0.8323, 0.062], ["Se", 0.1775, 0.5003, 0.9944], ["Se", 0.1764, 0.4991, 0.1275], ["W", 0.5106, 0.3325, 0.0615], ["Se", 0.1778, 0.9989, 0.9959], ["Se", 0.1756, 0.9985, 0.128], ["W", 0.6754, 0.6646, 0.0607], ["Se", 0.3437, 0.3322, 0.9953], ["Se", 0.3435, 0.3333, 0.1276], ["W", 0.8433, 0.9995, 0.0612], ["Se", 0.5087, 0.6659, 0.9952], ["Se", 0.51, 0.665, 0.1275], ["W", 0.6766, 0.1647, 0.0621], ["Se", 0.3441, 0.8338, 0.9957], ["Se", 0.3426, 0.832, 0.1286], ["W", 0.8436, 0.4997, 0.0612], ["Se", 0.5117, 0.1651, 0.9966], ["Se", 0.5113, 0.1672, 0.1284], ["W", 0.0098, 0.8319, 0.0613], ["Se", 0.6764, 0.4979, 0.9947], ["Se", 0.6764, 0.4995, 0.1269], ["W", 0.0119, 0.3335, 0.0604], ["Se", 0.6757, 0.9988, 0.9956], ["Se", 0.6771, 0.9984, 0.128], ["Al", 0.7707, 0.4697, 0.2846], ["Y", 0.2635, 0.4896, 0.8005], ["O", 0.1672, 0.1258, 0.5689], ["O", 0.7417, 0.0841, 0.6317], ["O", 0.917, 0.0939, 0.7304], ["O", 0.0579, 0.9382, 0.2782], ["Al", 0.0965, 0.5072, 0.537], ["O", 0.7092, 0.4568, 0.6222], ["O", 0.836, 0.5013, 0.2222], ["O", 0.2644, 0.6735, 0.7854], ["Al", 0.993, 0.097, 0.5705], ["O", 0.7901, 0.6915, 0.8407], ["O", 0.6817, 0.757, 0.7561], ["O", 0.8767, 0.0558, 0.443], ["Y", 0.0069, 0.8003, 0.6904], ["O", 0.5962, 0.229, 0.6842], ["Y", 0.7431, 0.1454, 0.7213], ["Y", 0.5988, 0.5269, 0.4714], ["Al", 0.9618, 0.8336, 0.8247], ["O", 0.8164, 0.7534, 0.6509], ["O", 0.1983, 0.2694, 0.718], ["Y", 0.5023, 0.9918, 0.5029], ["Al", 0.8509, 0.1784, 0.4751], ["Al", 0.8975, 0.2938, 0.838], ["Al", 0.286, 0.0376, 0.8465], ["O", 0.3225, 0.9212, 0.8192], ["O", 0.0831, 0.8752, 0.4994], ["Al", 0.8308, 0.6143, 0.3677], ["O", 0.2072, 0.6889, 0.2774], ["Al", 0.32, 0.2357, 0.532], ["O", 0.4516, 0.2473, 0.581], ["O", 0.9194, 0.7842, 0.3837], ["O", 0.4207, 0.4175, 0.5354], ["O", 0.4105, 0.8596, 0.3413], ["O", 0.1184, 0.8566, 0.6098], ["O", 0.8903, 0.9208, 0.5538], ["Al", 0.7491, 0.3903, 0.6786], ["O", 0.9666, 0.0488, 0.3409], ["O", 0.7461, 0.4867, 0.4149], ["Al", 0.2813, 0.4492, 0.5023], ["O", 0.6639, 0.4229, 0.5247], ["O", 0.4746, 0.628, 0.8204], ["O", 0.6917, 0.1672, 0.472], ["Y", 0.6494, 0.5986, 0.6945], ["Al", 0.0965, 0.4155, 0.4058], ["Y", 0.6964, 0.2751, 0.3967], ["O", 0.0255, 0.3921, 0.2874], ["O", 0.5904, 0.3779, 0.837], ["O", 0.9185, 0.55, 0.3284], ["O", 0.1972, 0.8974, 0.3438], ["Y", 0.1081, 0.1542, 0.8041], ["O", 0.6372, 0.6289, 0.5675], ["O", 0.197, 0.837, 0.7256], ["O", 0.3252, 0.9186, 0.4447], ["Al", 0.8261, 0.9305, 0.7615], ["Al", 0.81, 0.4839, 0.5623], ["O", 0.1306, 0.021, 0.4126], ["O", 0.4875, 0.4085, 0.7416], ["Al", 0.3313, 0.6752, 0.3234], ["O", 0.387, 0.1476, 0.8963], ["Y", 0.4465, 0.6333, 0.5872], ["O", 0.8919, 0.9779, 0.8303], ["O", 0.0114, 0.2071, 0.6255], ["O", 0.805, 0.3089, 0.7836], ["O", 0.7958, 0.5317, 0.7223], ["Y", 0.9122, 0.8908, 0.4621], ["O", 0.3605, 0.5502, 0.7183], ["Al", 0.8062, 0.7536, 0.5821], ["O", 0.471, 0.4339, 0.4021], ["Al", 0.0716, 0.7669, 0.5506], ["Y", 0.4767, 0.7656, 0.7428], ["Al", 0.1848, 0.0285, 0.6208], ["Y", 0.5065, 0.5309, 0.3279], ["Al", 0.1613, 0.3714, 0.3011], ["O", 0.1282, 0.4527, 0.4732], ["O", 0.6618, 0.8341, 0.8798], ["Al", 0.9947, 0.0486, 0.2725], ["Al", 0.0672, 0.5519, 0.3094], ["O", 0.171, 0.5683, 0.3671], ["Y", 0.3818, 0.029, 0.7331], ["Y", 0.2859, 0.2435, 0.4063], ["Al", 0.3604, 0.4036, 0.6987], ["O", 0.2218, 0.2812, 0.481], ["O", 0.3977, 0.0673, 0.2582], ["O", 0.8688, 0.0203, 0.2291], ["Al", 0.0566, 0.9253, 0.3518], ["O", 0.5421, 0.8372, 0.5407], ["O", 0.3923, 0.2883, 0.307], ["O", 0.3194, 0.5181, 0.2927], ["O", 0.0211, 0.7121, 0.8119], ["Al", 0.487, 0.1549, 0.6265], ["O", 0.6871, 0.972, 0.7839], ["Al", 0.755, 0.0008, 0.8496], ["Al", 0.2205, 0.9824, 0.4622], ["O", 0.1448, 0.6736, 0.5373], ["O", 0.0634, 0.015, 0.6655], ["Al", 0.0499, 0.1539, 0.6842], ["Al", 0.4339, 0.3246, 0.8027], ["O", 0.5264, 0.9696, 0.7027], ["Al", 0.482, 0.1909, 0.3044], ["O", 0.4981, 0.0248, 0.5925], ["Al", 0.874, 0.1076, 0.3766], ["O", 0.9147, 0.2811, 0.4079], ["O", 0.4272, 0.6026, 0.4825], ["O", 0.5505, 0.8839, 0.4368], ["O", 0.5324, 0.7802, 0.6511], ["O", 0.6569, 0.3078, 0.3079], ["O", 0.3348, 0.1483, 0.7892], ["Al", 0.3503, 0.9493, 0.3763], ["O", 0.5129, 0.7208, 0.3428], ["Al", 0.8795, 0.2463, 0.607], ["O", 0.4669, 0.4658, 0.6405], ["O", 0.3297, 0.0831, 0.6586], ["Al", 0.574, 0.9482, 0.6326], ["O", 0.9118, 0.1822, 0.539], ["O", 0.0534, 0.3114, 0.8196], ["O", 0.3472, 0.1428, 0.482], ["Y", 0.2193, 0.8852, 0.258], ["Al", 0.1899, 0.7713, 0.7903], ["Al", 0.5598, 0.7692, 0.4791], ["O", 0.1598, 0.3234, 0.3692], ["O", 0.9209, 0.4457, 0.8702], ["O", 0.8626, 0.3338, 0.6644], ["O", 0.7094, 0.048, 0.355], ["Al", 0.5544, 0.4317, 0.5823], ["O", 0.2995, 0.33, 0.8333], ["O", 0.9203, 0.4124, 0.5616], ["Al", 0.6455, 0.7069, 0.8279], ["O", 0.1334, 0.2249, 0.2591], ["O", 0.9543, 0.8815, 0.7573], ["O", 0.2296, 0.4885, 0.5648], ["O", 0.4656, 0.1294, 0.3715], ["Y", 0.8176, 0.5102, 0.8097], ["O", 0.6987, 0.747, 0.4618], ["O", 0.1122, 0.977, 0.8509], ["O", 0.7148, 0.5772, 0.3119], ["Al", 0.5685, 0.8872, 0.3676], ["O", 0.8922, 0.6641, 0.5567], ["O", 0.8011, 0.1524, 0.8773], ["H", 0.3248, 0.2552, 0.2791], ["H", 0.81, 0.9303, 0.2165], ["H", 0.1304, 0.2456, 0.2217], ["H", 0.8507, 0.4347, 0.2048], ["H", 0.7085, 0.8275, 0.9109], ["H", 0.5706, 0.3164, 0.8667], ["H", 0.9745, 0.4877, 0.9012], ["H", 0.3532, 0.2025, 0.9111]]}, "structure_after_r2scan": {"lattice_angstrom": [[11.424, 0.0, 0.0], [-5.712, 9.894, 0.0], [0.0, 0.0, 25.106]], "sites_fractional": [["W", 0.2003, 0.6531, 0.0618], ["Se", 0.8665, 0.3187, 0.9953], ["Se", 0.8675, 0.3187, 0.1278], ["W", 0.368, 0.987, 0.062], ["Se", 0.0333, 0.6526, 0.9952], ["Se", 0.0334, 0.6527, 0.1283], ["W", 0.2002, 0.1522, 0.0619], ["Se", 0.8672, 0.8199, 0.9946], ["Se", 0.8655, 0.8186, 0.1283], ["W", 0.3664, 0.4867, 0.0617], ["Se", 0.0338, 0.1523, 0.9949], ["Se", 0.0336, 0.1526, 0.1277], ["W", 0.5334, 0.8195, 0.0617], ["Se", 0.2, 0.4866, 0.9948], ["Se", 0.2, 0.4862, 0.1285], ["W", 0.5338, 0.3188, 0.0614], ["Se", 0.2, 0.985, 0.9958], ["Se", 0.1997, 0.9847, 0.1287], ["W", 0.7, 0.6528, 0.061], ["Se", 0.3664, 0.32, 0.9958], ["Se", 0.3674, 0.3199, 0.1282], ["W", 0.8665, 0.9855, 0.0617], ["Se", 0.5328, 0.6525, 0.9949], ["Se", 0.5339, 0.6527, 0.1281], ["W", 0.7001, 0.1524, 0.0619], ["Se", 0.3669, 0.8203, 0.9952], ["Se", 0.3668, 0.8195, 0.1286], ["W", 0.8666, 0.4857, 0.0618], ["Se", 0.5348, 0.1521, 0.9951], ["Se", 0.5347, 0.1538, 0.1287], ["W", 0.0324, 0.8188, 0.0618], ["Se", 0.7004, 0.4855, 0.9945], ["Se", 0.6993, 0.4865, 0.1275], ["W", 0.0342, 0.3196, 0.0614], ["Se", 0.7004, 0.9867, 0.9954], ["Se", 0.6996, 0.9853, 0.1282], ["Al", 0.7729, 0.468, 0.2842], ["Y", 0.2566, 0.4929, 0.801], ["O", 0.161, 0.1287, 0.5689], ["O", 0.735, 0.0892, 0.6323], ["O", 0.9129, 0.0988, 0.7312], ["O", 0.0581, 0.9422, 0.2762], ["Al", 0.0894, 0.5091, 0.5362], ["O", 0.7041, 0.4618, 0.6215], ["O", 0.8471, 0.4796, 0.2237], ["O", 0.2598, 0.6788, 0.7854], ["Al", 0.9867, 0.1001, 0.5703], ["O", 0.7812, 0.693, 0.8401], ["O", 0.6704, 0.7602, 0.7568], ["O", 0.8724, 0.0568, 0.4419], ["Y", 0.9977, 0.8003, 0.6907], ["O", 0.5908, 0.2347, 0.6834], ["Y", 0.7387, 0.1517, 0.722], ["Y", 0.5921, 0.5301, 0.4704], ["Al", 0.9524, 0.8373, 0.8252], ["O", 0.8082, 0.7568, 0.6506], ["O", 0.1925, 0.2742, 0.718], ["Y", 0.499, 0.9948, 0.5023], ["Al", 0.8468, 0.1796, 0.4741], ["Al", 0.89, 0.2988, 0.8388], ["Al", 0.2789, 0.0408, 0.8474], ["O", 0.3151, 0.9241, 0.82], ["O", 0.0801, 0.8798, 0.4995], ["Al", 0.829, 0.6192, 0.3659], ["O", 0.2052, 0.6906, 0.2768], ["Al", 0.3144, 0.2396, 0.5318], ["O", 0.4451, 0.2524, 0.5812], ["O", 0.9161, 0.7891, 0.3816], ["O", 0.4141, 0.4218, 0.5351], ["O", 0.4075, 0.8603, 0.3403], ["O", 0.1106, 0.858, 0.6101], ["O", 0.8845, 0.9242, 0.5533], ["Al", 0.7437, 0.3956, 0.6782], ["O", 0.9712, 0.0525, 0.3403], ["O", 0.7435, 0.4955, 0.4145], ["Al", 0.2759, 0.453, 0.5014], ["O", 0.6571, 0.4261, 0.524], ["O", 0.4659, 0.6257, 0.8231], ["O", 0.6885, 0.17, 0.471], ["Y", 0.6423, 0.6032, 0.6951], ["Al", 0.0913, 0.4163, 0.405], ["Y", 0.6933, 0.2855, 0.3987], ["O", 0.0236, 0.3947, 0.2859], ["O", 0.5832, 0.3822, 0.8376], ["O", 0.9178, 0.5519, 0.3293], ["O", 0.1968, 0.9039, 0.3438], ["Y", 0.0994, 0.1581, 0.8054], ["O", 0.6304, 0.633, 0.5665], ["O", 0.1885, 0.8412, 0.7264], ["O", 0.3212, 0.9209, 0.4448], ["Al", 0.8179, 0.9339, 0.7615], ["Al", 0.8035, 0.4875, 0.5614], ["O", 0.1278, 0.0241, 0.4124], ["O", 0.4804, 0.412, 0.7419], ["Al", 0.3286, 0.6751, 0.3228], ["O", 0.3806, 0.1468, 0.8984], ["Y", 0.4415, 0.6392, 0.5865], ["O", 0.8802, 0.9753, 0.8309], ["O", 0.0043, 0.2096, 0.6256], ["O", 0.7995, 0.3143, 0.7837], ["O", 0.7894, 0.5369, 0.7221], ["Y", 0.9075, 0.8912, 0.4614], ["O", 0.3573, 0.5555, 0.7187], ["Al", 0.7989, 0.7575, 0.5818], ["O", 0.4683, 0.4346, 0.4], ["Al", 0.0639, 0.7697, 0.5505], ["Y", 0.4677, 0.7695, 0.7422], ["Al", 0.1772, 0.0302, 0.6209], ["Y", 0.5045, 0.5304, 0.3252], ["Al", 0.1589, 0.3725, 0.2998], ["O", 0.1202, 0.4538, 0.4724], ["O", 0.6497, 0.8378, 0.8781], ["Al", 0.9932, 0.0513, 0.2712], ["Al", 0.0658, 0.5543, 0.3088], ["O", 0.1692, 0.5693, 0.3663], ["Y", 0.3729, 0.0327, 0.7337], ["Y", 0.2813, 0.2464, 0.4058], ["Al", 0.3545, 0.408, 0.6986], ["O", 0.2168, 0.2849, 0.4801], ["O", 0.4001, 0.0697, 0.258], ["O", 0.8604, 0.0241, 0.2314], ["Al", 0.0548, 0.9316, 0.3507], ["O", 0.5327, 0.8363, 0.5376], ["O", 0.3922, 0.2884, 0.3061], ["O", 0.3167, 0.5187, 0.2915], ["O", 0.0139, 0.7158, 0.8127], ["Al", 0.4806, 0.1597, 0.6262], ["O", 0.6832, 0.9796, 0.7832], ["Al", 0.7468, 0.0042, 0.85], ["Al", 0.2174, 0.9861, 0.4621], ["O", 0.1343, 0.6743, 0.5368], ["O", 0.0567, 0.018, 0.6658], ["Al", 0.0443, 0.1575, 0.6844], ["Al", 0.4269, 0.3291, 0.8032], ["O", 0.5188, 0.9748, 0.7036], ["Al", 0.4827, 0.192, 0.3049], ["O", 0.492, 0.0289, 0.5921], ["Al", 0.8727, 0.1072, 0.3753], ["O", 0.909, 0.2805, 0.4063], ["O", 0.4207, 0.6033, 0.4785], ["O", 0.5481, 0.8892, 0.4344], ["O", 0.5226, 0.786, 0.6504], ["O", 0.6573, 0.3088, 0.3095], ["O", 0.3295, 0.1525, 0.7904], ["Al", 0.3489, 0.9505, 0.3765], ["O", 0.5077, 0.718, 0.3423], ["Al", 0.8733, 0.2503, 0.6071], ["O", 0.4615, 0.4712, 0.6405], ["O", 0.3231, 0.085, 0.6582], ["Al", 0.5664, 0.9552, 0.6343], ["O", 0.9058, 0.1844, 0.5385], ["O", 0.0459, 0.3154, 0.8208], ["O", 0.3431, 0.1472, 0.4818], ["Y", 0.2206, 0.8891, 0.2587], ["Al", 0.1826, 0.7747, 0.7909], ["Al", 0.5524, 0.7705, 0.4761], ["O", 0.1553, 0.3254, 0.3682], ["O", 0.9112, 0.4491, 0.8711], ["O", 0.8581, 0.3396, 0.6645], ["O", 0.7118, 0.0378, 0.3489], ["Al", 0.5484, 0.4365, 0.582], ["O", 0.291, 0.332, 0.8338], ["O", 0.913, 0.4145, 0.5615], ["Al", 0.6374, 0.7088, 0.8285], ["O", 0.1352, 0.2271, 0.2587], ["O", 0.9428, 0.8809, 0.757], ["O", 0.2249, 0.4938, 0.5636], ["O", 0.4658, 0.1303, 0.3718], ["Y", 0.8108, 0.5148, 0.81], ["O", 0.6931, 0.7498, 0.4602], ["O", 0.1048, 0.9815, 0.8507], ["O", 0.7144, 0.5762, 0.3089], ["Al", 0.5666, 0.8863, 0.3653], ["O", 0.8843, 0.6683, 0.5556], ["O", 0.7926, 0.156, 0.8772], ["H", 0.325, 0.254, 0.278], ["H", 0.7842, 0.0214, 0.2489], ["H", 0.1376, 0.2478, 0.221], ["H", 0.8886, 0.4238, 0.222], ["H", 0.5694, 0.8091, 0.899], ["H", 0.5657, 0.3204, 0.867], ["H", 0.9729, 0.4994, 0.8992], ["H", 0.3513, 0.2088, 0.9097]]}, "definitions": "The barrier for holes is the channel's valence edge less the insulator's, and that for electrons is the insulator's conduction edge less the channel's. By our own rule, the glass's valence edge passes over one filled level for every 20 anions, which in oxides usually puts it 0.2 to 0.7 eV under the highest, and with nitrogen can put it further. Its conduction edge passes over up to as many empty levels that are spread over fewer than ten atoms.", "run_times": ["r²SCAN and HSE06 on the channel in our DFT code, 2 runs (3 to 12 atoms): 24 to 45 s each on 16 vCPUs (AMD EPYC, Intel Xeon).", "melt, quench and vibrations of the glass with PET-MAD, 6 runs (115 atoms): 1,015 to 2,264 s each on 4 vCPUs (AMD EPYC, Intel Xeon).", "r²SCAN relaxation of the glass in our DFT code, 6 runs (115 atoms): 102 to 998 s each on 16 vCPUs (AMD EPYC, Intel Xeon).", "levels of the glass in our DFT code, once with HSE06 and twice with dielectric-dependent PBE0, 6 runs (115 atoms): 194 to 282 s each on 16 vCPUs (AMD EPYC, Intel Xeon).", "melt and quench of the film with PET-MAD, 16 runs (147 atoms): 1,697 to 2,931 s each on 4 vCPUs (AMD EPYC).", "relaxation of the sheet on the film with PET-MAD and D3, 16 runs (183 atoms): 533 to 839 s each on 4 vCPUs (AMD EPYC).", "r²SCAN+rVV10 relaxation of the stack in our DFT code, 16 runs (183 atoms): 62 to 148 s each on 16 vCPUs (AMD EPYC, Intel Xeon)."]}